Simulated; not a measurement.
{"material": "LaScO₃/BiLu₀.₇₅Y₀.₂₅O₃ on LaScO₃(001)", "family": "junctions of perovskite oxides", "design": {"substrate": "LaScO3", "face": "001", "first": "LaScO3", "second": "BiLu0.75Y0.25O3"}, "junction": "LaScO₃/BiLu₀.₇₅Y₀.₂₅O₃ on LaScO₃(001)", "structure": "perovskite", "substrate": "LaScO₃", "face": "(001)", "method": {"program": "dft", "version": "0.2.0 for most permittivities and relaxations of superlattices", "settings": "PAW at 520 eV. Each layer is relaxed in r²SCAN as a strained bulk crystal. Its band edges are those of a dielectric-dependent hybrid, which is PBE0 with its share of exact exchange set once to the inverse of the layer's electronic permittivity in r²SCAN. r²SCAN adds the shifts from a finer k-mesh and from spin–orbit coupling. The potentials at the atoms of an r²SCAN superlattice line up the two layers, whose middles are held while the interfaces relax, and the barriers are the mean of its two interfaces'."}, "check_against_measurements": {"summary": "The barrier for holes was compared with five measured junctions (Schafranek et al., 2011; Treske et al., 2015; Baniecki et al., 2017; Kim et al., 2019; Hoffmann et al., 2026), which are too few for a verdict. Two of the five are photoemission values that their authors think 0.3 and 0.4 eV too small, and two more junctions were left out since laboratories disagree. Its mean error was 0.58 eV in a value, more than the measured values' mean size of 0.34 eV, and 0.43 eV in a change between two junctions, which beats predicting no change (0.73 eV) only through one of the five. Two barriers calculated as 1.1 eV were measured as 0.16 and 0.30 eV, and one calculated as −0.54 eV as 0.15 eV. HSE06, which hadn't been chosen beforehand, did better on the same five, with 0.37 eV in a value and 0.16 eV in a change. The barrier for electrons did worse than predicting no change, with a mean error of 1.2 eV on six junctions, whose values were derived from valence offsets and gaps, or from tunnelling fits that their authors call underestimates (Kim et al., 2017 and 2019; Cho et al., 2021). Alloys and the gaps are unchecked.", "properties": {"barrier for holes": {"bar": "missed, with too few cases, an error in a change of 0.43 eV, against a bar of 0.35 and 0.73 for predicting no change, and an error in a value of 0.58 eV, against a bar of 0.17", "least_change_taken_as_resolved": "0.75 eV"}}, "failed": {"barrier for electrons": "an error in a change of 0.83 eV, against a bar of 0.13 and 0.27 for predicting no change"}}, "warnings": "An alloy is one small ordered cell, the interfaces are undoped, and the atoms don't vibrate. Whether a layer could be grown, or would relax its strain, separate or take another structure, is untested. Each bulk layer keeps a centre of inversion, so a ferroelectric is calculated unpolarised. The superlattice's free planes can polarise. In five junctions with a titanate, barring their moves in the plane changed the r²SCAN line-up by up to 0.05 eV. Relaxed in the DFT code's r²SCAN, eleven alloys' lattice constants lay from 0.1% below to 0.8% above the interpolated ones, so an alloy's strains can be out by that much. Two B cations in equal amounts are in rock-salt order, whose gap may be far from a random alloy's. The layers share an AO plane at one interface and a BO₂ plane at the other, and the barriers are the mean of the two. Those planes leave no charge even where the cations' valences differ, so any electron gas is left out.", "definitions": "The barrier for electrons is the second layer's conduction edge less the first's, and that for holes is the first's valence edge less the second's. Of the four methods, the last is the result, and the only one that the check against measurements speaks of. The substrate only sets the lattice in the plane. Strain is positive under tension, against a lattice that in an alloy is interpolated linearly between calculated ones.", "barriers_from_the_first_layer_into_the_second_eV": {"r²SCAN": {"electrons": -0.517, "holes": -0.745}, "HSE06": {"electrons": -0.993, "holes": -0.985}, "dielectric-dependent hybrid": {"electrons": -1.031, "holes": -1.09}, "that hybrid with spin–orbit coupling": {"electrons": -1.536, "holes": -1.072}}, "calculated_alignment": "straddling (type I)", "layers": [{"material": "LaScO₃", "is_an_ordered_model_of_an_alloy": false, "strains_along_the_cell_vectors_in_the_plane_percent": [0.0, 0.0], "principal_strains_in_the_plane_percent": [0.0, 0.0], "strain_along_the_growth_percent": -0.12, "mean_bonds_A": {"Sc–O": 2.104}, "mean_B_O_B_angles_degrees": {"in the plane": 149.3, "across the plane": 147.5}, "electronic_permittivity_r2scan": 4.64, "share_of_exact_exchange": 0.216, "orbitals_of_the_edges_r2scan": {"valence": {"O 2p": 0.96, "La 5p": 0.011, "La 5d": 0.019, "La 4f": 0.006}, "conduction": {"O 2p": 0.022, "Sc 3d": 0.63, "La 5d": 0.099, "La 4f": 0.249}}, "gap_eV": {"r²SCAN": 4.437, "HSE06": 5.776, "dielectric-dependent hybrid": 6.172, "that hybrid with spin–orbit coupling": 6.168}, "structure_before_relaxing_A": {"symbols": ["O", "O", "O", "O", "O", "O", "O", "O", "O", "O", "O", "O", "Sc", "Sc", "Sc", "Sc", "La", "La", "La", "La"], "cell": [[5.733, 0.0, 0.0], [0.0, 5.733, 0.0], [0.0, 0.0, 8.107]], "positions": [[1.289925, 1.576575, -0.202692], [4.156425, 1.289925, 0.202692], [1.576575, 4.443075, -0.202692], [4.443075, 4.156425, 0.202692], [0.286626, 0.0, 2.02675], [2.579874, 2.8665, 2.02675], [1.289925, 1.576575, 4.256192], [4.156425, 1.289925, 3.850808], [1.576575, 4.443075, 4.256192], [4.443075, 4.156425, 3.850808], [-0.286626, 0.0, 6.08025], [3.153126, 2.8665, 6.08025], [0.0, 0.0, 0.0], [2.8665, 2.8665, 0.0], [0.0, 0.0, 4.0535], [2.8665, 2.8665, 4.0535], [2.8665, 0.0, 2.02675], [0.0, 2.8665, 2.02675], [2.8665, 0.0, 6.08025], [0.0, 2.8665, 6.08025]]}, "structure_after_relaxing_A": {"symbols": ["O", "O", "O", "O", "O", "O", "O", "O", "O", "O", "O", "O", "Sc", "Sc", "Sc", "Sc", "La", "La", "La", "La"], "cell": [[5.733, 0.0, 0.0], [0.0, 5.733, 0.0], [0.0, 0.0, 8.097501]], "positions": [[1.182107, 1.69116, 7.6738], [4.048607, 1.17534, 0.423701], [1.684393, 4.55766, 7.6738], [4.550893, 4.04184, 0.423701], [0.56364, 0.175148, 2.024375], [2.30286, 3.041648, 2.024375], [1.182107, 1.69116, 4.472452], [4.048607, 1.17534, 3.625049], [1.684393, 4.55766, 4.472452], [4.550893, 4.04184, 3.625049], [5.16936, -0.175148, 6.073126], [3.43014, 2.691352, 6.073126], [0.0, 0.0, -0.0], [2.8665, 2.8665, -0.0], [0.0, 0.0, 4.048751], [2.8665, 2.8665, 4.048751], [2.921745, -0.229547, 2.024375], [-0.055245, 2.636953, 2.024375], [2.811255, 0.229547, 6.073126], [0.055245, 3.096047, 6.073126]]}}, {"material": "BiLu₀.₇₅Y₀.₂₅O₃", "is_an_ordered_model_of_an_alloy": true, "strains_along_the_cell_vectors_in_the_plane_percent": [-2.93, -2.93], "principal_strains_in_the_plane_percent": [-2.93, -2.93], "strain_along_the_growth_percent": 2.65, "mean_bonds_A": {"Lu–O": 2.213, "Y–O": 2.25}, "mean_B_O_B_angles_degrees": {"in the plane": 135.7, "across the plane": 138.9}, "electronic_permittivity_r2scan": 5.42, "share_of_exact_exchange": 0.184, "orbitals_of_the_edges_r2scan": {"valence": {"O 2p": 0.761, "Lu 4f": 0.027, "Bi 6s": 0.194, "Bi 6p": 0.013}, "conduction": {"O 2s": 0.148, "O 2p": 0.15, "Lu 5s": 0.005, "Lu 6s": 0.016, "Lu 5d": 0.11, "Y 5s": 0.007, "Y 4d": 0.042, "Bi 6p": 0.519}}, "gap_eV": {"r²SCAN": 3.175, "HSE06": 3.798, "dielectric-dependent hybrid": 4.051, "that hybrid with spin–orbit coupling": 3.561}, "structure_before_relaxing_A": {"symbols": ["O", "O", "O", "O", "O", "O", "O", "O", "O", "O", "O", "O", "Lu", "Lu", "Lu", "Y", "Bi", "Bi", "Bi", "Bi"], "cell": [[5.733, 0.0, 0.0], [0.0, 5.733, 0.0], [0.0, 0.0, 8.502319]], "positions": [[1.289925, 1.576575, -0.212567], [4.156425, 1.289925, 0.212567], [1.576575, 4.443075, -0.212567], [4.443075, 4.156425, 0.212567], [0.286638, 0.0, 2.12558], [2.579862, 2.8665, 2.12558], [1.289925, 1.576575, 4.463726], [4.156425, 1.289925, 4.038593], [1.576575, 4.443075, 4.463726], [4.443075, 4.156425, 4.038593], [-0.286638, 0.0, 6.376739], [3.153138, 2.8665, 6.376739], [0.0, 0.0, 0.0], [2.8665, 2.8665, 0.0], [0.0, 0.0, 4.251159], [2.8665, 2.8665, 4.251159], [2.8665, 0.0, 2.12558], [0.0, 2.8665, 2.12558], [2.8665, 0.0, 6.376739], [0.0, 2.8665, 6.376739]]}, "structure_after_relaxing_A": {"symbols": ["O", "O", "O", "O", "O", "O", "O", "O", "O", "O", "O", "O", "Lu", "Lu", "Lu", "Y", "Bi", "Bi", "Bi", "Bi"], "cell": [[5.733, 0.0, 0.0], [-0.0, 5.733, 0.0], [-0.001614, -0.008936, 8.573713]], "positions": [[1.009828, 1.818654, 8.010313], [3.872703, 1.031673, 0.555123], [1.858683, 4.692391, 8.018591], [4.721558, 3.90541, 0.5634], [0.768884, 0.215723, 2.140968], [2.089786, 3.078896, 2.114647], [0.973288, 1.828047, 4.875709], [3.884717, 1.009417, 3.683091], [1.846668, 4.714647, 4.890623], [4.758098, 3.896017, 3.698005], [4.962501, -0.224659, 6.432746], [3.6416, 2.645168, 6.459066], [0.0, -0.0, -0.0], [2.8665, 2.8665, -0.0], [-0.000807, -0.004468, 4.286857], [2.865693, 2.862032, 4.286857], [2.937349, -0.210143, 2.115858], [-0.069514, 2.653078, 2.124812], [2.794037, 0.201207, 6.457856], [0.0679, 3.070986, 6.448901]]}}], "superlattice": {"thicknesses_A": {"BiLu₀.₇₅Y₀.₂₅O₃": 23.6, "LaScO₃": 26.3}, "atoms_held": [1, 3, 6, 8, 11, 14, 17, 20, 23, 26, 29, 31, 34, 36, 39, 42, 45, 48, 51, 53, 56, 59, 63, 66, 70, 73, 76, 79, 82, 85, 89, 92, 95, 98, 102, 105, 108, 111, 115, 118], "structure_before_relaxing_A": {"symbols": ["O", "O", "O", "O", "O", "O", "O", "O", "O", "O", "O", "O", "O", "O", "O", "O", "O", "O", "O", "O", "O", "O", "O", "O", "O", "O", "O", "O", "O", "O", "O", "O", "O", "Lu", "Lu", "Lu", "Lu", "Lu", "Lu", "Lu", "Lu", "Y", "Y", "Y", "Bi", "Bi", "Bi", "Bi", "Bi", "Bi", "Bi", "Bi", "Bi", "Bi", "Bi", "O", "O", "O", "O", "O", "O", "O", "O", "O", "O", "O", "O", "O", "O", "O", "O", "O", "O", "O", "O", "O", "O", "O", "O", "O", "O", "O", "O", "O", "O", "O", "O", "O", "O", "O", "O", "O", "O", "O", "Sc", "Sc", "Sc", "Sc", "Sc", "Sc", "Sc", "Sc", "Sc", "Sc", "Sc", "Sc", "Sc", "La", "La", "La", "La", "La", "La", "La", "La", "La", "La", "La", "La", "La"], "cell": [[5.733, 0.0, 0.0], [-0.0, 5.733, 0.0], [-0.004438, -0.024574, 49.894589]], "positions": [[1.007004, 1.803016, 49.331189], [1.009828, 1.818654, 8.010313], [1.008214, 1.809718, 16.584026], [3.871089, 1.022737, 9.128836], [3.869475, 1.013801, 17.702549], [1.855859, 4.676753, 49.339467], [1.858683, 4.692391, 8.018591], [1.857069, 4.683455, 16.592304], [4.719944, 3.896474, 9.137113], [4.71833, 3.887538, 17.710826], [0.768884, 0.215723, 2.140968], [0.76727, 0.206787, 10.714681], [0.765656, 0.197851, 19.288394], [2.089786, 3.078896, 2.114647], [2.088172, 3.06996, 10.68836], [2.086558, 3.061024, 19.262073], [0.973288, 1.828047, 4.875709], [0.971674, 1.819111, 13.449422], [0.97006, 1.810175, 22.023135], [3.884717, 1.009417, 3.683091], [3.883103, 1.000481, 12.256804], [3.881489, 0.991545, 20.830517], [1.846668, 4.714647, 4.890623], [1.845054, 4.705711, 13.464336], [1.84344, 4.696775, 22.038049], [4.758098, 3.896017, 3.698005], [4.756484, 3.887081, 12.271718], [4.75487, 3.878145, 20.845431], [4.962501, 5.508341, 6.432746], [4.960887, 5.499405, 15.006459], [3.6416, 2.645168, 6.459066], [3.639986, 2.636232, 15.032779], [3.638372, 2.627296, 23.606492], [0.0, -0.0, -0.0], [5.731386, 5.724064, 8.573713], [5.729772, 5.715128, 17.147426], [2.864886, 2.857564, 8.573713], [2.863272, 2.848628, 17.147426], [5.732193, 5.728532, 4.286857], [5.730579, 5.719596, 12.86057], [5.728965, 5.71066, 21.434283], [2.865693, 2.862032, 4.286857], [2.864079, 2.853096, 12.86057], [2.862465, 2.84416, 21.434283], [2.937349, 5.522857, 2.115858], [2.935735, 5.513921, 10.689571], [2.934121, 5.504985, 19.263284], [5.663486, 2.653078, 2.124812], [5.661872, 2.644142, 10.698525], [5.660258, 2.635206, 19.272238], [2.794037, 0.201207, 6.457856], [2.792423, 0.192271, 15.031569], [0.0679, 3.070986, 6.448901], [0.066286, 3.06205, 15.022614], [0.064672, 3.053114, 23.596327], [1.177668, 1.666586, 25.178385], [1.177668, 1.666586, 33.275886], [1.177668, 1.666586, 41.373387], [4.044168, 1.150766, 26.025787], [4.044168, 1.150766, 34.123288], [4.044168, 1.150766, 42.220789], [4.048607, 1.17534, 0.423701], [1.679954, 4.533086, 25.178385], [1.679954, 4.533086, 33.275886], [1.679954, 4.533086, 41.373387], [4.546454, 4.017266, 26.025787], [4.546454, 4.017266, 34.123288], [4.546454, 4.017266, 42.220789], [4.550893, 4.04184, 0.423701], [0.559201, 0.150574, 27.626461], [0.559201, 0.150574, 35.723962], [0.559201, 0.150574, 43.821463], [2.298422, 3.017074, 27.626461], [2.298422, 3.017074, 35.723962], [2.298422, 3.017074, 43.821463], [1.177668, 1.666586, 30.074538], [1.177668, 1.666586, 38.172039], [1.177668, 1.666586, 46.26954], [4.044168, 1.150766, 29.227135], [4.044168, 1.150766, 37.324636], [4.044168, 1.150766, 45.422137], [1.679954, 4.533086, 30.074538], [1.679954, 4.533086, 38.172039], [1.679954, 4.533086, 46.26954], [4.546454, 4.017266, 29.227135], [4.546454, 4.017266, 37.324636], [4.546454, 4.017266, 45.422137], [5.164922, 5.533278, 23.577711], [5.164922, 5.533278, 31.675212], [5.164922, 5.533278, 39.772713], [5.164922, 5.533278, 47.870214], [3.425702, 2.666778, 31.675212], [3.425702, 2.666778, 39.772713], [3.425702, 2.666778, 47.870214], [5.728562, 5.708426, 25.602086], [5.728562, 5.708426, 33.699587], [5.728562, 5.708426, 41.797088], [2.862061, 2.841926, 25.602086], [2.862061, 2.841926, 33.699587], [2.862061, 2.841926, 41.797088], [2.8665, 2.8665, -0.0], [5.728562, 5.708426, 29.650837], [5.728562, 5.708426, 37.748338], [5.728562, 5.708426, 45.845839], [2.862061, 2.841926, 29.650837], [2.862061, 2.841926, 37.748338], [2.862061, 2.841926, 45.845839], [2.917306, 5.478879, 27.626461], [2.917307, 5.478879, 35.723962], [2.917307, 5.478879, 43.821463], [5.673316, 2.612379, 27.626461], [5.673316, 2.612379, 35.723962], [5.673316, 2.612379, 43.821463], [2.806816, 0.204973, 23.577711], [2.806816, 0.204973, 31.675212], [2.806816, 0.204973, 39.772713], [2.806816, 0.204973, 47.870214], [0.050806, 3.071473, 31.675212], [0.050806, 3.071473, 39.772713], [0.050806, 3.071473, 47.870214]]}, "structure_after_relaxing_A": {"symbols": ["O", "O", "O", "O", "O", "O", "O", "O", "O", "O", "O", "O", "O", "O", "O", "O", "O", "O", "O", "O", "O", "O", "O", "O", "O", "O", "O", "O", "O", "O", "O", "O", "O", "Lu", "Lu", "Lu", "Lu", "Lu", "Lu", "Lu", "Lu", "Y", "Y", "Y", "Bi", "Bi", "Bi", "Bi", "Bi", "Bi", "Bi", "Bi", "Bi", "Bi", "Bi", "O", "O", "O", "O", "O", "O", "O", "O", "O", "O", "O", "O", "O", "O", "O", "O", "O", "O", "O", "O", "O", "O", "O", "O", "O", "O", "O", "O", "O", "O", "O", "O", "O", "O", "O", "O", "O", "O", "O", "Sc", "Sc", "Sc", "Sc", "Sc", "Sc", "Sc", "Sc", "Sc", "Sc", "Sc", "Sc", "Sc", "La", "La", "La", "La", "La", "La", "La", "La", "La", "La", "La", "La", "La"], "cell": [[5.733, 0.0, 0.0], [0.0, 5.733, 0.0], [-0.004438, -0.024574, 49.894589]], "positions": [[1.193741, 1.691453, 49.388804], [1.009828, 1.818654, 8.010313], [1.013215, 1.806057, 16.576783], [3.871089, 1.022737, 9.128836], [3.874911, 1.018166, 17.725674], [1.727848, 4.505489, 49.412547], [1.858683, 4.692391, 8.018591], [1.855224, 4.679646, 16.584329], [4.719944, 3.896474, 9.137113], [4.730534, 3.881583, 17.698975], [0.77302, 0.215148, 2.196932], [0.76727, 0.206787, 10.714681], [0.775771, 0.212107, 19.27799], [2.104163, 3.076934, 2.099669], [2.088172, 3.06996, 10.68836], [2.080882, 3.050849, 19.240676], [0.974559, 1.827063, 4.880548], [0.971674, 1.819111, 13.449422], [1.088191, 1.727584, 22.13903], [3.884994, 1.009084, 3.653797], [3.883103, 1.000481, 12.256804], [3.83705, 0.942347, 20.913615], [1.838764, 4.704345, 4.900722], [1.845054, 4.705711, 13.464336], [1.791111, 4.644445, 22.010403], [4.757881, 3.897922, 3.659873], [4.756484, 3.887081, 12.271718], [4.789007, 3.846093, 20.858713], [4.955355, 5.508083, 6.43704], [4.960887, 5.499405, 15.006459], [3.641712, 2.644905, 6.451681], [3.639986, 2.636232, 15.032779], [3.574719, 2.618959, 23.585044], [0.023709, 0.014259, 0.085048], [5.731386, 5.724064, 8.573713], [5.731399, 5.716724, 17.145027], [2.864886, 2.857564, 8.573713], [2.865959, 2.84865, 17.14058], [5.722236, 5.730716, 4.300609], [5.730579, 5.719596, 12.86057], [5.746178, 5.702698, 21.447778], [2.864333, 2.85984, 4.270798], [2.864079, 2.853096, 12.86057], [2.857943, 2.869259, 21.408966], [2.930814, 5.531179, 2.076934], [2.935735, 5.513921, 10.689571], [2.928773, 5.512986, 19.289121], [5.662314, 2.674395, 2.08867], [5.661872, 2.644142, 10.698525], [5.661675, 2.635515, 19.252333], [2.786093, 0.200172, 6.456266], [2.792423, 0.192271, 15.031569], [0.07034, 3.069148, 6.45], [0.066286, 3.06205, 15.022614], [0.080867, 3.019652, 23.635621], [1.124962, 1.716161, 25.169595], [1.177668, 1.666586, 33.275886], [1.176344, 1.670352, 41.376307], [4.019354, 1.148099, 26.051455], [4.044168, 1.150766, 34.123288], [4.041307, 1.149492, 42.217329], [3.832022, 1.049961, 0.472739], [1.728966, 4.587405, 25.281009], [1.679954, 4.533086, 33.275886], [1.682203, 4.536094, 41.376373], [4.523691, 4.037932, 26.092836], [4.546454, 4.017266, 34.123288], [4.550576, 4.016238, 42.216851], [4.666393, 3.863063, 0.480826], [0.540233, 0.168845, 27.625056], [0.559201, 0.150574, 35.723962], [0.554314, 0.153591, 43.817618], [2.304194, 2.985559, 27.633639], [2.298422, 3.017074, 35.723962], [2.30765, 3.020545, 43.822071], [1.173026, 1.665136, 30.077536], [1.177668, 1.666586, 38.172039], [1.185562, 1.668581, 46.247625], [4.039082, 1.144014, 29.253372], [4.044168, 1.150766, 37.324636], [4.045771, 1.15831, 45.424259], [1.682486, 4.53488, 30.06399], [1.679954, 4.533086, 38.172039], [1.676401, 4.534491, 46.249009], [4.550819, 4.006531, 29.249751], [4.546454, 4.017266, 37.324636], [4.548991, 4.021383, 45.420962], [5.106436, 5.541006, 23.568448], [5.166352, 5.530884, 31.680117], [5.164922, 5.533278, 39.772713], [5.149347, 5.533079, 47.869189], [3.421813, 2.665855, 31.681245], [3.425702, 2.666778, 39.772713], [3.444611, 2.665129, 47.899602], [5.689169, 5.684645, 25.592923], [5.728562, 5.708426, 33.699587], [5.72669, 5.710151, 41.794919], [2.888287, 2.863417, 25.626747], [2.862061, 2.841926, 33.699587], [2.865235, 2.843668, 41.796464], [2.821408, 2.872505, 0.037617], [5.721634, 5.704586, 29.656528], [5.728562, 5.708426, 37.748338], [5.725684, 5.715369, 45.840329], [2.863158, 2.836289, 29.660158], [2.862061, 2.841926, 37.748338], [2.870274, 2.851024, 45.84937], [2.894005, 5.476843, 27.649637], [2.917307, 5.478879, 35.723962], [2.912503, 5.484055, 43.819925], [5.675816, 2.599979, 27.647018], [5.673316, 2.612379, 35.723962], [5.681747, 2.617851, 43.817709], [2.789361, 0.224483, 23.640612], [2.807241, 0.203331, 31.677055], [2.806816, 0.204973, 39.772713], [2.801616, 0.228745, 47.848784], [0.046351, 3.069295, 31.677408], [0.050806, 3.071473, 39.772713], [0.058235, 3.087943, 47.839899]]}}, "run_times": ["r²SCAN relaxation of a strained layer in the DFT code, 4 runs (20 atoms): 45 to 300 s each on 16 vCPUs (Intel Xeon).", "r²SCAN bands and permittivity of a strained layer in the DFT code, 2 runs (20 atoms): 61 to 280 s each on 16 vCPUs (AMD EPYC, Intel Xeon).", "r²SCAN, HSE06, dielectric-dependent hybrid and spin–orbit levels of a strained layer in the DFT code, 2 runs (20 atoms): 133 to 570 s each on 16 vCPUs (AMD EPYC, Intel Xeon).", "r²SCAN relaxation of the superlattice (120 atoms): 219 s on 16 vCPUs (AMD EPYC)."]}